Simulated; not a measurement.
{"formula": "Y3PSe2", "space_group": "P-3m1", "property": "band gap", "method": {"name": "HSE06, without phonons or spin–orbit coupling", "program": "dft", "known_error": "In our tests HSE06 closed several narrow gaps, of up to 0.3 eV, and an optical one of 0.75 eV. A zero can also be false where the real crystal has a lower symmetry."}, "notes": ["The calculation keeps the crystal's symmetry, so it could miss a gap that needs orbitals or charges to order, or atoms to pair."], "structure": {"cell": {"a": 4.042, "c": 10.009}, "sites": [["Y", "1a", 0, 0, 0], ["Y", "2d", "1/3", "2/3", 0.3492], ["P", "1b", 0, 0, 0.5], ["Se", "2d", "1/3", "2/3", 0.8318]], "relaxed_in": "r²SCAN", "starting_structure": "a calculated one from the Open Quantum Materials Database"}, "values": {"band_gap_eV": 0.0}, "ground_state": {"method": "r²SCAN", "program": "dft", "energy_above_hull_meV_per_atom": 19, "band_gap_eV": 0.0, "magnetic_order": "none"}, "notes_on_the_results": {"notes": ["The remaining notes are on the crystal's structure and ground state.", "Another structure of this formula, one from Alexandria in space group Immm, lies 15 meV per atom below the crystal."]}, "run_times": {"this_property": ["HSE06 single point with band energies (6 atoms, 144 k-points, bands at 9 k-points): 23 s on 16 vCPUs (AMD EPYC)."]}}